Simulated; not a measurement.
{"formula": "ScInSnF6", "space_group": "P3m1", "property": "spontaneous polarisation and its reversal", "method": {"name": "r²SCAN+rVV10, by the Berry phase along a path from a relaxed non-polar structure, at 0 K", "program": "The DFT code, with our own scripts for that structure, the path, the branch and the barrier", "known_error": "In our tests on 22 ferroelectric phases, the polarisation at 0 K was typically 28% from the one measured at finite temperature and usually too high, by half or more in all five with barriers under 5 meV per atom. At worst it was 6.6 times the measured one in SrBi₂Ta₂O₉ and 3.5 times in Sn₂P₂S₆, or 1.9 and 2.3 times other published values, which we took up only after seeing those misses. No measurement tests the barrier or the field."}, "notes": ["The polarisation by this route is the change from the reference, a non-polar structure halfway to the reversed crystal, on the one branch that the Berry phase follows over 7 points of a path from there to the crystal, which are interpolated and not relaxed. It is the charge that this route carries, and one that moves other atoms, or turns whole molecules, can give another size or the opposite sign.", "The reference was relaxed with its symmetry held, and is given with its own axes, origin and order of sites.", "The shifts of the crystal's sites run from the reference to the crystal, and are measured from the mean of the F atoms.", "The reference is the top of the path. Another route could be easier.", "The ideal field comes from the path's steepest slope of the energy against the polarisation, with the whole crystal turning over at once. Real crystals switch at far lower fields, by moving the walls between domains, if they don't break down first.", "Of three far references that were found, DFT was given only the one that a learned potential, PET-OMat, chose after relaxing each itself. No value here is the potential's.", "References were sought only in the crystal's primitive cell. An antipolar order that needs a larger cell wasn't tried, and could lie far lower, even below the crystal.", "Where a cation has a lone pair, as Pb, Bi and Sn can, r²SCAN can greatly overstate the polar distortion, as it did in PbTiO₃ and Sn₂P₂S₆.", "Beside a near reference, a far one is taken for the top of the polar well only where a firm path with a low barrier leads to it.", "The values leave out spin–orbit coupling.", "The remaining notes are on the crystal's structure and ground state.", "The gap of a halide in r²SCAN+rVV10 is typically 25 to 35% too narrow, by our tests.", "With spin–orbit coupling a gap in r²SCAN+rVV10 is usually too narrow, so it needn't be nearer the real one than the gap without."], "caution": "Some of these results are doubtful; see the notes after them.", "structure": {"cell": {"a": 5.982, "c": 4.807}, "sites": [["Sc", "1a", 0, 0, 0], ["In", "1b", "1/3", "2/3", 0.4443], ["Sn", "1c", "2/3", "1/3", 0.9313], ["F", "3d", 0.1602, 0.8398, 0.7777], ["F", "3d", 0.8257, 0.1743, 0.2154]], "relaxed_in": "r²SCAN+rVV10", "starting_structure": "a calculated one from the Alexandria database"}, "values": {"spontaneous_polarisation_μC_per_cm2": null, "switching_barrier_upper_bound_meV_per_atom": 257, "polar_well_depth_upper_bound_meV_per_atom": 257, "ideal_switching_field_upper_bound_MV_per_cm": 51.4, "polarisation_by_this_route_μC_per_cm2": 89.8, "its_components_along_the_axes_μC_per_cm2": {"c": 89.8}, "quanta_between_branches_μC_per_cm2": {"c": 51.7}, "shifts_along_the_polarisation_Å": {"Sc": 1.22, "In": 0.95, "Sn": 0.89, "F1": 0.15, "F2": -0.15}, "reference_band_gap_eV": 1.04, "reference_energy_above_the_crystal_meV_per_atom": 257, "reference_structure": {"space_group": "P-6m2", "cell": {"a": 6.226, "c": 3.76}, "sites": [["Sc", "1a", 0, 0, 0], ["In", "1d", "1/3", "2/3", 0.5], ["Sn", "1e", "2/3", "1/3", 0], ["F", "3j", 0.1773, 0.8227, 0], ["F", "3k", 0.8372, 0.1628, 0.5]]}}, "ground_state": {"method": "r²SCAN+rVV10", "program": "dft", "energy_above_hull_meV_per_atom": 104, "magnetic_order": "none"}, "notes_on_the_results": {"notes": ["The polarisation is given as this route's and not as the crystal's, since another route gives a different one, and might be the easier if the paths were relaxed.", "The path has a gap at every point that was calculated.", "The search went on to far references, which take a large shear, or a shift of over 1.2 Å for some atom or 0.56 Å as a root mean square. Their paths' values are printed only for comparison, since a real crystal may well not switch by so long a route.", "A far one, in space group P-6, lies 163 meV per atom above the crystal. Its unrelaxed path's barrier is 163 meV per atom, and it carries 12.2 μC/cm².", "The remaining notes are on the crystal's structure and ground state.", "The crystal's relaxation began in space group P3 with 9 atoms in the primitive cell, and ended within 0.03 Å of the higher symmetry of space group P3m1."]}, "run_times": {"this_property": ["r²SCAN+rVV10 relaxation, 4 runs (9 atoms): from 12 s (4×4×4 k-mesh, 2 steps) to 30 s (80 k-points, 9 steps) on 4 vCPUs (Intel Xeon), summing to 78 s.", "r²SCAN+rVV10 relaxation, 2 runs (9 atoms, 2 steps): 4 s (7×7×7 k-mesh) and 10 s (360 k-points) on 16 vCPUs (Intel Xeon).", "r²SCAN+rVV10 single point with band energies, 5 runs (9 atoms): from 14 s (96 k-points, bands at 45 k-points) to 26 s (4×4×4 k-mesh, bands at 74 k-points) on 4 vCPUs (Intel Xeon), summing to 91 s.", "r²SCAN+rVV10 single point with Berry-phase polarisation, 17 runs (9 atoms): from 11 s (5×5×5 k-mesh) to 24 s (539 k-points) on 4 vCPUs (Intel Xeon), summing to 4.5 min.", "The learned potential PET-OMat, screening of polarisation-switching paths (9 atoms, 3 paths): 13 s on 4 vCPUs (Intel Xeon).", "Together these used 34 vCPU-minutes."]}}